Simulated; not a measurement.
{"material": "amorphous Sb₂₇Ge₁₇Se₅₆", "nominal_atomic_percent": {"Ge": 17.0, "Sb": 27.0, "Se": 56.0}, "how_its_cells_were_made": "A learned potential (a NEP) cooled 6 melts of about 100 atoms (starting temperature 1200 K) at 0.7 K/ps, under 0.3 GPa, and another, PET-MAD, annealed them. VASP, in r²SCAN+rVV10 without spin, then relaxed each glass's atoms and volume at 0 K. The melts were cooled under a load, which was chosen to bring six trial glasses near their measured densities. So fast a quench leaves more disorder than a real glass has, and the composition may really crystallise or unmix.", "cells": 6, "density": {"method": "The volume that VASP's r²SCAN+rVV10 gave after the learned potential's quench.", "known_error": "It was about 4% under the measured density in 32 chalcogenide glasses and films.", "g_per_cm3": 5.0}, "thermal_conductivity": {"method": "Calculated by the harmonic theory of Allen and Feldman, in r²SCAN+rVV10 without spin, by our plane-wave PAW DFT code. That relaxed each cell's atoms again at its volume, to 0.003 eV/Å, and found its force constants by perturbation theory, at 300 eV and Γ. They were interpolated to 4×4×4 wavevectors, with the long-ranged forces of the Born charges. Those forces are left out in cells 2 and 4, and the levels there are smeared by 0.05 eV. A mode's diffusivity sums its couplings to the others by the heat flux, and we gave that sum's delta function a Gaussian's standard deviation of 0.35 to 0.37 meV, which is four spacings of the lower half of the modes. The modes have Bose–Einstein statistics, and the structure is frozen at every temperature. Anharmonicity, the long free paths of sound waves, any electrons' heat and a film's interfaces are left out.", "known_error": "It usually reads low, and it failed its check on changes. For about 35 chalcogenide glasses and films at room temperature, it gave a median of about 0.75 of the measured value, and 0.6 to 1.15 for eight in ten. Most bulk selenides read about 0.7, as did Ge₂Sb₂Te₅, the best-measured film, while one laboratory's films and two Te-rich glasses mostly read high. It followed the changes among bulk Ge–Ga–Se glasses, but among like tellurides it did worse than assuming none. Other temperatures are unchecked, and many such glasses soften or crystallise below 600 K.", "numerical_tests": "In tests on about ten chalcogenide cells, another k-point moved the value at 300 K by up to 4%, and the recommended 500 eV by about 1% at most. Leaving out the Born charges' forces lowered it by 2 to 6%. VASP's force constants, with our own sum, gave 7% more in one cell. Twice the atoms moved GeSe₂'s by −1 ± 3%.", "at_300_k_w_per_m_k": 0.158, "its_standard_error_over_the_cells": 0.005, "by_cell_at_300_k_w_per_m_k": {"1": 0.161, "2": 0.135, "3": 0.166, "4": 0.159, "5": 0.171, "6": 0.157}, "thermal_diffusivity_at_300_k_mm2_per_s": 0.118, "by_temperature_w_per_m_k": {"100 K": 0.144, "150 K": 0.152, "200 K": 0.156, "250 K": 0.157, "300 K": 0.158, "400 K": 0.159, "500 K": 0.16, "600 K": 0.16}, "notes_on_the_results": {"cautions": ["Cell 4: Its response to a field was very uneven, or off by over 10% by the program's estimate, so it was run again without the field."]}}, "minimum_thermal_conductivity": {"method": "Cahill and Pohl's formula, for comparison, with the speeds of sound from Voigt's averages of VASP's r²SCAN+rVV10 elastic constants. For those a learned potential proposed how the ions follow a strain.", "known_error": "It reads high. For about 35 chalcogenides, the value at 300 K was a median 1.3 times the measured one, and 1.1 to 2.1 for eight in ten. Such cells' Young's moduli average about 14% under the measured ones, so the speeds are probably a little low.", "longitudinal_and_transverse_speeds_km_per_s": [2.37, 1.3], "at_300_k_w_per_m_k": 0.28, "at_high_temperature_w_per_m_k": 0.29}, "thermodynamics": {"method": "Our harmonic sums over the same r²SCAN+rVV10 modes of our DFT code, at constant volume.", "known_error": "They weren't checked against measurements. They leave out anharmonicity, expansion, the glass transition and the configurational entropy.", "heat_capacity_j_per_g_k": {"100 K": 0.206, "150 K": 0.239, "200 K": 0.255, "250 K": 0.263, "300 K": 0.267, "400 K": 0.272, "500 K": 0.275, "600 K": 0.276}, "vibrational_entropy_at_300_k_j_per_k_and_mole_of_atoms": 43.1, "zero_point_energy_mev_per_atom": 23.9}, "vibrations": {"method": "Our sums over the same harmonic r²SCAN+rVV10 modes and Allen–Feldman diffusivities of our DFT code, with the cells pooled. A participation ratio is 1 where all atoms share a mode's energy equally.", "known_error": "They weren't checked against measurements. In four cells of various glasses, VASP's wavenumbers agreed within about 5 cm⁻¹ (root mean square). So small a cell describes the lowest band poorly, and overstates a localised mode's participation ratio.", "columns": ["per cent of the modes", "their mean diffusivity in mm²/s", "per cent of the conductivity at 300 K", "their mean participation ratio at Γ", "per cent of the infrared intensity at Γ, by the Born charges of cells 1, 3, 5 and 6"], "by_wavenumber_per_cm": {"0 to 20": [2.3, 0.506, 10.4, 0.36, 0.2], "20 to 40": [8.7, 0.296, 22.6, 0.47, 2.1], "40 to 60": [11.7, 0.21, 21.6, 0.47, 4.1], "60 to 80": [12.1, 0.15, 15.9, 0.45, 5.5], "80 to 100": [11.2, 0.113, 11.0, 0.42, 8.2], "100 to 120": [8.1, 0.085, 5.9, 0.32, 7.8], "120 to 140": [4.3, 0.042, 1.6, 0.2, 5.5], "140 to 160": [5.1, 0.04, 1.7, 0.14, 10.6], "160 to 180": [6.3, 0.039, 2.1, 0.15, 12.3], "180 to 200": [8.6, 0.048, 3.4, 0.23, 13.7], "200 to 220": [8.4, 0.037, 2.5, 0.19, 9.0], "220 to 240": [3.2, 0.015, 0.4, 0.07, 4.4], "240 to 260": [2.9, 0.014, 0.3, 0.07, 4.6], "260 to 280": [3.4, 0.012, 0.3, 0.06, 5.7], "280 to 300": [2.8, 0.01, 0.2, 0.05, 5.1], "300 to 320": [0.8, 0.003, 0.0, 0.03, 1.1]}}, "dielectric_response": {"method": "Perturbation theory in r²SCAN+rVV10 by our DFT code, on one shifted k-point, with the ions' part from the harmonic modes at Γ. One soft mode can dominate that part in a cell, so these are medians over cells 1, 3, 5 and 6.", "known_error": "These weren't checked against measurements, and defect levels in a quenched cell's gap can inflate them. In 99 chalcogenide cells the electronic constant was a median 6% above that of a method in VASP, and the static one 9%. In cells 1, 3, 5 and 6, the program warned that the k-points may be too few for this response.", "electronic_dielectric_constant": 10.5, "static_dielectric_constant": 22.8, "mean_born_charges_e": {"Ge": 2.25, "Sb": 2.73, "Se": -2.01}}, "run_times": ["r²SCAN+rVV10 relaxation, perturbation theory with a field and Allen–Feldman sums in our DFT code, 5 runs (98 to 102 atoms): 1,115 to 1,265 s each on 16 vCPUs (AMD EPYC).", "r²SCAN+rVV10 relaxation, perturbation theory and Allen–Feldman sums in our DFT code, 2 runs (102 atoms): 960 to 1,017 s each on 16 vCPUs (AMD EPYC)."]}